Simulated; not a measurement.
{"formula": "InAlAs2", "space_group": "I-42d", "property": "self-trapping of a carrier as a small polaron", "of": {"carrier": "electron"}, "method": {"name": "r²SCAN+rVV10 supercell at one k-point, searched from several distortions in PBEsol, with the carrier's self-interaction avoided by taking its energy from an orbital of the distorted, neutral cell and its forces from a run with a twentieth of it", "program": "VASP 6.6.1, with our DFT code for the permittivities", "known_error": "In 34 cases in oxides and halides, of which only three were free holes, it agreed with measurement on whether a carrier traps itself."}, "notes": ["A starting distortion around a single atom was calculated for In, and for no other element.", "The remaining notes are on the crystal's structure and ground state.", "The gap in r²SCAN+rVV10 is typically 20 to 30% too narrow, by our tests."], "values": {"trapping_energy_eV": 0.0}, "structure": {"cell": {"a": 5.871, "c": 11.689}, "sites": [["In", "4a", 0, 0, 0], ["Al", "4b", 0, 0, 0.5], ["As", "8d", 0.2761, 0.25, 0.125]], "relaxed_in": "r²SCAN+rVV10", "starting_structure": "a calculated one from the Alexandria database"}, "ground_state": {"method": "r²SCAN+rVV10", "program": "our DFT code", "energy_above_hull_meV_per_atom": 0, "magnetic_order": "none"}, "notes_on_the_results": {"notes": ["The supercell has 48 atoms, and its images lie 11.0 Å apart. In that cell, at one mean-value k-point, away from Γ, VASP relaxed two starting distortions with PBEsol, in which none bound the electron, and then the likeliest of them with r²SCAN+rVV10. In r²SCAN+rVV10, at that k-point, the undistorted cell's lowest empty orbital is 48% on In, 40% on As and 12% on Al, counting only what lies within spheres about the atoms, which would miss much of it if it is s-like.", "No self-trapped electron was found. From the likeliest starting structure it spread too far to count as localised in both functionals, even when the forces that it exerts on the atoms were artificially increased. So the trapping energy is given as 0. A large polaron, wider than the cell, isn't ruled out.", "The remaining notes are on the crystal's structure and ground state.", "An estimate puts this formula's other structure higher. It rests on a stored DFT result in our DFT code's r²SCAN, shifted by a fit to the scale of our DFT code's r²SCAN+rVV10. Only the shift depends on a structure that a learned potential relaxed."]}, "run_times": {"this_property": ["Our DFT code, r²SCAN single point, 2 runs (8 atoms): 7 s (75 k-points) and 9 s (200 k-points) on 4 vCPUs (AMD EPYC).", "Our DFT code, r²SCAN single point with band energies, 2 runs (8 atoms, 75 k-points): 9 s (bands at 13 k-points) and 12 s (bands at 49 k-points) on 4 vCPUs (AMD EPYC).", "Our DFT code, r²SCAN DFPT Γ-point phonons, permittivity and Born charges with their ground state (8 atoms, 147 k-points, 8×8×8 k-mesh for the density and further k-points of its own for the field's response): 49 s on 16 vCPUs (AMD EPYC).", "pydefect, finite-size charge corrections: 2 s on 4 vCPUs (Intel Xeon)."]}}